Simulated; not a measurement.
{"formula": "Sr2Ni4GaGe3", "space_group": "P-4m2", "property": "optical response and colour of a metal", "method": {"name": "r²SCAN", "program": "dft", "known_error": "In our tests on 21 metals, its reflectance near 633 nm missed the measured one by 4 percentage points in the median, but by 19 to 28 in copper, TiN and AuAl₂, and in an earlier test by 38 in VN."}, "notes": ["The spectrum is that of independent particles, without local fields or spin–orbit coupling. The free electrons' damping isn't calculated, but taken as 0.1 eV. The transitions between bands are smeared by 0.1 eV, and their lifetimes, which would smooth peaks and dips, are left out.", "A reflectance is a flat surface's at normal incidence, and the colour is that of its mirror reflection in daylight. They and ε are means over polarisations. The film is free-standing and has that mean ε, and the sunlight is AM1.5G. The sphere is far smaller than the wavelength, and a value for a range is a mean over photon energy.", "The lowest plasmon is taken as the first energy at which ε₁ rises through zero with an ε₂ under 2, or under 5 if that zero is sharp. The strongest peak of energy loss can lie far higher. Over 8 eV ε₁ often grazes zero, so the plasmon can be many eV wide, and another zero could have counted. Its energy hasn't been tested against measurement."], "values": {"unscreened_plasma_energy_of_free_electrons_eV": 4.43, "least_unscreened_plasma_energy_over_polarisations_eV": 3.36, "polarisation_of_plasmon_and_onset": "across c", "lowest_plasmon_eV": 13.93, "interband_onset_eV": null, "reflectance_percent": {"450 nm": 41, "550 nm": 57, "633 nm": 64, "650 nm": 65}, "permittivity_at_633_nm": {"ε1": -8.7, "ε2": 11}, "interband_ε2": {"0.5 eV": 76, "0.75 eV": 48, "1 eV": 30, "1.25 eV": 21, "1.5 eV": 15, "2 eV": 11, "3 eV": 7.0, "5 eV": 6.3}, "plasmonic_quality_−ε1/ε2_at_633_nm": 0.75, "colour_CIELAB": {"L*": 80, "a*": 1, "b*": 15, "C*": 15}, "sunlight_absorbed_by_an_opaque_piece_percent": 37, "daylight_through_a_10_nm_film_percent": 41, "width_of_hyperbolic_range_eV": 0.0, "absorption_of_a_small_sphere_in_water_um2_per_um3": {"400 to 700 nm": 30, "700 to 1350 nm": 5.7}, "mean_interband_ε2_from_800_to_2500_nm": 34}, "structure": {"cell": {"a": 4.19, "c": 9.841}, "sites": [["Sr", "2g", 0, 0.5, 0.2477], ["Ni", "1a", 0, 0, 0], ["Ni", "1b", 0.5, 0.5, 0], ["Ni", "2g", 0, 0.5, 0.6269], ["Ga", "1c", 0.5, 0.5, 0.5], ["Ge", "1d", 0, 0, 0.5], ["Ge", "2g", 0, 0.5, 0.8809]], "relaxed_in": "r²SCAN", "starting_structure": "a calculated one from the Alexandria database"}, "ground_state": {"method": "r²SCAN", "program": "dft", "energy_above_hull_meV_per_atom": 38, "magnetic_order": "none"}, "notes_on_the_results": {"notes": ["The free electrons' plasma energy is 4.43 eV (4.9 across c and 3.4 along c). The plasmon is given for light polarised across c, where the crystal conducts best. That polarisation's ε₁ first rises through zero at 3.67 eV, but with an ε₂ of 6.0 that is too damped to count as a plasmon. The lowest zero that is sharp, or has little loss, is the plasmon at 13.93 eV.", "Up to 8 eV, the mean ε₂ of the transitions between bands has local peaks of 7.9 at 4.2 eV and 6.3 at 7.0 eV. For light polarised across c, the ε₂ of the transitions between bands is already over 1 at 0.3 eV, the lowest energy that is looked at, so no onset is given. A clear window, in which it stays under 1 just above the plasmon, is looked for only where the plasmon lies under 5 eV.", "At 633 nm, depending on the polarisation, it reflects 63% across c and 67% along c, a contrast of 4 points.", "Between 0.5 and 5 eV, a small sphere of it in water absorbs with its most prominent peak at 3.60 eV, where its cross-section for each volume is 43 μm² per μm³ and ε is −0.34 + 6.3i for the polarisation that absorbs most. By 5 eV that cross-section has risen further, to 71. The sphere's plasmon needs ε₁ near −3.5 and a small ε₂.", "From 2.92 eV to 3.66 eV, ε₁ is negative for one polarisation and positive for another, and that is the widest of several such stretches. But to count as hyperbolic it has to be larger in size than ε₂ in both, and no such range is 0.05 eV wide. Within that stretch it comes nearest at 3.09 eV, where ε is −1.2 + 7.7i across c and 0.89 + 5.3i along c."]}, "run_times": {"this_property": ["r²SCAN single point with independent-particle optics (10 atoms, 384 k-points, 192-point k-mesh for the optics, 160 bands, k·p interpolation between the k-points): 2.5 min on 4 vCPUs (AMD EPYC)."]}}